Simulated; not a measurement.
{"material": "amorphous La₀.₆Si₀.₄O₁.₄₆N₀.₁₆ on 4H-SiC", "family": "amorphous insulators on GaN and silicon carbide", "design": {"channel": "4H-SiC", "host": "La", "guest": "Si", "share": 0.4, "nitrogen": 0.1}, "what": "one cell of amorphous La₀.₆Si₀.₄O₁.₄₆N₀.₁₆", "formula": "La24N6O59Si16", "method": "Quenched from the melt with the learned potential PET-MAD, which also gave the vibrations, and relaxed with its cell in r²SCAN (our DFT code). The gap with vibrations is from one snapshot, so its difference from the gap at rest is noisy. A gap is at Γ. It passes over one filled level for every 20 anions, and up to as many empty ones that are spread over fewer than ten atoms. The optical permittivity is from r²SCAN in VASP.", "check_against_measurements": {"summary": "Barriers for holes were compared with 18 photoemission values from three groups, mostly of simple oxides on GaN. A change of insulator within one group's values was 0.63 eV off, against 1.03 eV for predicting no change, but among the metal oxides alone it was hardly better than predicting no change. Barriers for electrons failed the same check (1.6 eV off, no better than no change), and oxynitrides, the interface's own dipole and the other properties are unchecked.", "properties": {"barrier for holes": {"bar": "missed, with an error in a change of 0.63 eV, where 0.5 was allowed and predicting no change gives 1.03", "least_change_taken_as_resolved": "0.65 eV"}}, "failed": {"barrier for electrons": "an error in a change of 1.63 eV, against a bar of 0.50 and 1.60 for predicting no change"}}, "known_limit": "Against 12 measured cases on GaN and SiC, ten of this method's conduction edges were within about 0.8 eV, as often high as low. MgO's was about 3 eV too low, and that of an oxide of Al and Ti 1.5 eV too high. So a change in the barrier for electrons between insulators was no better than predicting none.", "caveats": ["By our own rule, a cell is partly crystallised if its cations' strongest Bragg peak is over half a perfect crystal's. Glassy ones have 0.15 to 0.4 of it, and some lie between.", "The hybrid's gaps of these glasses can miss those of real films by about 2 eV either way. Silica's is 9.9 eV against a measured 8.9 (Afanas'ev and Stesmans, 2000), and MgO's barriers on GaN are 2.3 eV for holes and 0.1 for electrons, against a measured 1.2 and 2.8 (Supardan and colleagues, 2019)."], "quench_ps": 13.8, "partly_crystallised": false, "density_g_cm3": 4.891, "optical_permittivity_zz": 3.539, "gap_ev": {"r2scan": 3.329, "hse06": 4.245, "dielectric_dependent_pbe0": 5.245, "dielectric_dependent_pbe0_with_vibrations": 4.821}, "cations": {"La": {"anions_around": 6.792, "median_bond_angstrom": 2.507}, "Si": {"anions_around": 4.0, "median_bond_angstrom": 1.644}}, "largest_force_left_ev_angstrom": 0.046, "structure_from_learned_potential": {"lattice_angstrom": [[11.727, 0.0, 0.0], [0.0, 11.727, 0.0], [0.0, 0.0, 11.727]], "sites_fractional": [["O", 0.811, 0.9589, 0.7975], ["O", 0.0421, 0.3498, 0.21], ["O", 0.1753, 0.5059, 0.0249], ["O", 0.4513, 0.8561, 0.1876], ["O", 0.5063, 0.0709, 0.2848], ["O", 0.4362, 0.9291, 0.6199], ["Si", 0.5722, 0.595, 0.4574], ["Si", 0.7201, 0.1202, 0.5417], ["La", 0.5025, 0.1671, 0.0298], ["O", 0.8986, 0.1897, 0.775], ["La", 0.4994, 0.9006, 0.4234], ["O", 0.696, 0.5359, 0.4268], ["N", 0.4097, 0.5428, 0.0424], ["Si", 0.0006, 0.7386, 0.5729], ["Si", 0.2153, 0.1099, 0.4107], ["O", 0.5861, 0.7269, 0.4183], ["La", 0.4128, 0.6626, 0.2264], ["Si", 0.2847, 0.5897, 0.9872], ["O", 0.0865, 0.8719, 0.0862], ["O", 0.8644, 0.8789, 0.0258], ["La", 0.9753, 0.4479, 0.0267], ["La", 0.2768, 0.9474, 0.1796], ["La", 0.1364, 0.8253, 0.8831], ["O", 0.4716, 0.5331, 0.3873], ["N", 0.9214, 0.5511, 0.1909], ["O", 0.2856, 0.5815, 0.845], ["La", 0.7832, 0.7058, 0.3111], ["O", 0.3063, 0.7593, 0.4998], ["O", 0.8778, 0.3742, 0.3582], ["N", 0.9794, 0.8107, 0.6944], ["La", 0.4988, 0.7753, 0.7872], ["O", 0.1766, 0.398, 0.5577], ["O", 0.0622, 0.0169, 0.8572], ["O", 0.3436, 0.2896, 0.9709], ["Si", 0.6429, 0.5799, 0.6953], ["O", 0.2585, 0.1793, 0.5284], ["La", 0.4694, 0.1618, 0.6106], ["N", 0.2866, 0.1549, 0.2954], ["O", 0.9549, 0.3955, 0.6988], ["La", 0.2843, 0.368, 0.1552], ["O", 0.7404, 0.4879, 0.6712], ["O", 0.7021, 0.2581, 0.5396], ["O", 0.6997, 0.1258, 0.8947], ["Si", 0.9717, 0.4505, 0.2811], ["La", 0.6328, 0.3506, 0.3399], ["La", 0.6162, 0.5611, 0.0222], ["La", 0.718, 0.3078, 0.7668], ["O", 0.6946, 0.4086, 0.1571], ["O", 0.6802, 0.0983, 0.6813], ["O", 0.7875, 0.4467, 0.9516], ["Si", 0.2142, 0.8596, 0.5003], ["O", 0.4704, 0.2435, 0.4258], ["La", 0.2285, 0.5618, 0.4525], ["Si", 0.6886, 0.0253, 0.8006], ["O", 0.2563, 0.9689, 0.4166], ["O", 0.084, 0.8128, 0.4816], ["O", 0.5688, 0.549, 0.8087], ["O", 0.6409, 0.7389, 0.9374], ["N", 0.4674, 0.2828, 0.1994], ["O", 0.5815, 0.9485, 0.8347], ["O", 0.5445, 0.5839, 0.5943], ["O", 0.0704, 0.6165, 0.5976], ["La", 0.2245, 0.1493, 0.885], ["La", 0.8879, 0.4918, 0.5276], ["O", 0.2567, 0.5326, 0.2631], ["O", 0.9486, 0.0352, 0.1603], ["O", 0.6354, 0.6855, 0.1765], ["O", 0.3281, 0.0557, 0.0244], ["Si", 0.2054, 0.2776, 0.6135], ["O", 0.6915, 0.708, 0.7061], ["La", 0.8369, 0.7573, 0.8365], ["Si", 0.6488, 0.0575, 0.259], ["O", 0.2471, 0.716, 0.0301], ["Si", 0.9999, 0.2789, 0.7555], ["O", 0.6135, 0.0485, 0.4895], ["O", 0.6561, 0.0634, 0.1203], ["O", 0.8901, 0.6954, 0.4981], ["O", 0.3303, 0.0773, 0.7391], ["Si", 0.4271, 0.1928, 0.303], ["O", 0.2036, 0.9312, 0.6225], ["O", 0.2884, 0.3018, 0.7205], ["La", 0.1079, 0.5249, 0.7709], ["O", 0.6769, 0.9249, 0.2912], ["Si", 0.3226, 0.9437, 0.7024], ["O", 0.0451, 0.5191, 0.3791], ["O", 0.0792, 0.1116, 0.4121], ["O", 0.7233, 0.162, 0.3089], ["O", 0.0013, 0.6314, 0.8874], ["O", 0.8402, 0.2608, 0.0575], ["La", 0.625, 0.8635, 0.0856], ["La", 0.8868, 0.084, 0.963], ["Si", 0.9562, 0.8989, 0.1313], ["La", 0.928, 0.1766, 0.3056], ["O", 0.9347, 0.8108, 0.2342], ["La", 0.9806, 0.0083, 0.6597], ["O", 0.5315, 0.2897, 0.7379], ["O", 0.8481, 0.0783, 0.5174], ["O", 0.6169, 0.3247, 0.9665], ["O", 0.0687, 0.3141, 0.8703], ["Si", 0.7344, 0.3478, 0.0406], ["La", 0.4173, 0.4121, 0.8382], ["O", 0.0903, 0.2135, 0.6685], ["La", 0.1031, 0.6777, 0.1866], ["N", 0.3162, 0.8518, 0.8097], ["O", 0.2441, 0.7697, 0.2717]]}, "structure_after_r2scan": {"lattice_angstrom": [[11.498, -0.075, 0.437], [-0.075, 11.807, -0.105], [0.437, -0.105, 12.05]], "sites_fractional": [["O", 0.8108, 0.9555, 0.8165], ["O", 0.0601, 0.3349, 0.2147], ["O", 0.1737, 0.5233, 0.0564], ["O", 0.4688, 0.8406, 0.0925], ["O", 0.4918, 0.0574, 0.2828], ["O", 0.4227, 0.9443, 0.6126], ["Si", 0.5711, 0.5819, 0.4613], ["Si", 0.7129, 0.1215, 0.5598], ["La", 0.5102, 0.1634, 0.0102], ["O", 0.8971, 0.2027, 0.7893], ["La", 0.5148, 0.8903, 0.4428], ["O", 0.6945, 0.5161, 0.4261], ["N", 0.4165, 0.5637, 0.0187], ["Si", 0.9941, 0.7435, 0.5303], ["Si", 0.213, 0.1075, 0.4154], ["O", 0.5982, 0.7125, 0.4273], ["La", 0.4337, 0.6669, 0.2096], ["Si", 0.2785, 0.5938, 0.9863], ["O", 0.1063, 0.8851, 0.1165], ["O", 0.8995, 0.8909, 0.0307], ["La", 0.995, 0.4266, 0.0456], ["La", 0.3053, 0.9534, 0.1692], ["La", 0.1082, 0.8393, 0.9107], ["O", 0.4685, 0.5297, 0.3902], ["N", 0.9503, 0.5407, 0.2112], ["O", 0.266, 0.5624, 0.8525], ["La", 0.789, 0.6646, 0.2917], ["O", 0.3267, 0.7641, 0.4763], ["O", 0.8821, 0.3628, 0.3626], ["N", 0.9398, 0.8398, 0.6221], ["La", 0.4445, 0.8009, 0.8866], ["O", 0.1952, 0.414, 0.5765], ["O", 0.0593, 0.0351, 0.8805], ["O", 0.3282, 0.2955, 0.9871], ["Si", 0.6153, 0.5878, 0.7001], ["O", 0.2547, 0.1859, 0.5241], ["La", 0.4562, 0.1573, 0.62], ["N", 0.2763, 0.1601, 0.297], ["O", 0.9383, 0.4057, 0.7005], ["La", 0.288, 0.3621, 0.1701], ["O", 0.7548, 0.5864, 0.6644], ["O", 0.6794, 0.2552, 0.5757], ["O", 0.7002, 0.1322, 0.8976], ["Si", 0.9908, 0.4344, 0.2929], ["La", 0.6262, 0.3432, 0.3308], ["La", 0.6323, 0.5604, 0.9987], ["La", 0.7048, 0.2992, 0.7784], ["O", 0.6971, 0.4263, 0.1612], ["O", 0.688, 0.0791, 0.6917], ["O", 0.8143, 0.4485, 0.9656], ["Si", 0.224, 0.8551, 0.4792], ["O", 0.4683, 0.2318, 0.4221], ["La", 0.2466, 0.561, 0.4512], ["Si", 0.6888, 0.023, 0.8145], ["O", 0.2672, 0.9724, 0.4121], ["O", 0.1046, 0.7917, 0.4404], ["O", 0.5934, 0.4859, 0.7915], ["O", 0.7013, 0.7265, 0.9378], ["N", 0.4723, 0.2724, 0.1998], ["O", 0.5759, 0.955, 0.8633], ["O", 0.5374, 0.5578, 0.5937], ["O", 0.0568, 0.6323, 0.5864], ["La", 0.2243, 0.1494, 0.8848], ["La", 0.8835, 0.4917, 0.5267], ["O", 0.2703, 0.544, 0.2644], ["O", 0.9452, 0.0392, 0.1799], ["O", 0.6426, 0.6773, 0.1647], ["O", 0.3328, 0.0501, 0.0037], ["Si", 0.2115, 0.2861, 0.6146], ["O", 0.5791, 0.7086, 0.752], ["La", 0.8191, 0.7529, 0.7747], ["Si", 0.6385, 0.0534, 0.2489], ["O", 0.2444, 0.7262, 0.0114], ["Si", 0.994, 0.2978, 0.7588], ["O", 0.6132, 0.05, 0.5023], ["O", 0.655, 0.0601, 0.1134], ["O", 0.901, 0.6794, 0.4536], ["O", 0.2865, 0.07, 0.7218], ["Si", 0.4225, 0.186, 0.3034], ["O", 0.1912, 0.9096, 0.6046], ["O", 0.3049, 0.2932, 0.7085], ["La", 0.0972, 0.5478, 0.7527], ["O", 0.665, 0.9239, 0.2823], ["Si", 0.2995, 0.9353, 0.6904], ["O", 0.0634, 0.4861, 0.3939], ["O", 0.0741, 0.0934, 0.4369], ["O", 0.7124, 0.1555, 0.3035], ["O", 0.9976, 0.6821, 0.8442], ["O", 0.8441, 0.2647, 0.0719], ["La", 0.6741, 0.8556, 0.0785], ["La", 0.8824, 0.0878, 0.9743], ["Si", 0.9665, 0.9069, 0.1459], ["La", 0.9228, 0.1634, 0.3296], ["O", 0.9253, 0.8057, 0.2292], ["La", 0.9822, 0.0239, 0.6413], ["O", 0.5117, 0.2381, 0.7954], ["O", 0.8464, 0.1011, 0.5167], ["O", 0.6313, 0.3303, 0.9797], ["O", 0.0695, 0.3441, 0.8597], ["Si", 0.7445, 0.3559, 0.051], ["La", 0.4048, 0.4056, 0.8438], ["O", 0.087, 0.2324, 0.6685], ["La", 0.1151, 0.6859, 0.2069], ["N", 0.2831, 0.8515, 0.7989], ["O", 0.2805, 0.7837, 0.2535]]}, "run_times": ["r²SCAN and HSE06 on the channel's crystal in our DFT code (8 atoms): 8 s on 16 vCPUs (Intel Xeon).", "melt, quench and vibrations of the glass with PET-MAD, 6 runs (105 atoms): 1,453 to 2,570 s each on 4 vCPUs (AMD EPYC, Intel Xeon).", "r²SCAN relaxation of the glass in our DFT code, 6 runs (105 atoms): 165 to 677 s each on 16 vCPUs (AMD EPYC).", "levels of the glass in our DFT code, once with HSE06 and twice with dielectric-dependent PBE0, 6 runs (105 atoms): 251 to 598 s each on 16 vCPUs (AMD EPYC, Intel Xeon).", "melt and quench of the insulator on the channel with PET-MAD, 10 runs (271 atoms): 1,059 to 2,061 s each on 16 vCPUs (AMD EPYC).", "r²SCAN relaxation of the stack in our DFT code, 10 runs (367 atoms): 208 to 428 s each on 16 vCPUs (AMD EPYC, Intel Xeon)."]}